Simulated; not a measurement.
{"material": "amorphous Zn₄₆Sn₂₉Ga₂₀In₅ oxide", "family": "amorphous oxide semiconductors", "design": {"base": "Zn", "second": "Ga", "second_percent": 20, "third": "Sn", "third_percent": 29, "fourth": "In", "fourth_percent": 5}, "nominal_atomic_percent": {"Ga": 8.28, "In": 2.07, "O": 58.59, "Sn": 12.01, "Zn": 19.05}, "method": "One cell of this glass, which learned potentials quenched from the melt and DFT then relaxed. One cell's values scatter about the glass's. Springs kept the hot anions from pairing. So fast a quench leaves more disorder than a real glass has, and the composition may really crystallise or unmix. VASP then calculated the cells in r²SCAN+rVV10 at one k-point, without spin. A cell counts as relaxed if no force is over 0.15 eV/Å. A learned potential proposes how the ions follow a strain or a field, and directions in which it slides are pinned. That can leave one cell's modulus a fifth too high. The moduli are Voigt's averages, an upper bound. Neighbours are counted within 1.32 times the cation's usual distance to its three nearest anions, and their means are over the cations. The mean bond length averages each kind of bond's median. The formation energy is from the elements' crystals and molecules, whose runs had their own cutoff and k-meshes, with no correction. The electrons' responses are plain r²SCAN's. The spectrum is of independent electrons on a finer mesh, with the empty bands raised by HSE06's shift. Tauc's line is fitted where α is 30,000 to 200,000 per cm, and no gap is given where it ends well below the cells' lowest transitions. The index is at 633 nm, from ε∞ in a finite field, with that spectrum's dispersion.", "check_against_measurements": {"summary": "Against measurements on dense films and bulk glasses of oxides and oxynitrides, this method's mean error, and its root-mean-square error in a change, were: density 1% low and 5% (45 cases); Young's modulus 18% low and 21% (29 cases); index 1% high and 3% (34 cases); dielectric constant κ 3% low and 37% (76 cases); Tauc gap 13% low and 23% (31 cases, and 1 with no value). Over amorphous materials of all sorts, they were 1% high and 2% for 50 bond lengths, and 1% high and 13% for 53 coordination numbers. No formation energy or thermal conductivity was compared.", "properties": {"density": {"bar": "met", "least_change_taken_as_resolved": "12%"}, "Young's modulus": {"bar": "missed, with an error in a change of 21% (23% among films), against a bar of 11% and 64% for predicting no change", "least_change_taken_as_resolved": "26%"}, "refractive index": {"bar": "missed, with an error in a change of 4.1% among films, against a bar of 3.5% and 19% for predicting no change", "least_change_taken_as_resolved": "7%"}, "dielectric constant κ": {"bar": "missed, with an error in a change of 37% (45% among films), against a bar of 15% and 90% for predicting no change", "least_change_taken_as_resolved": "57%"}, "mean bond length": {"bar": "missed, with an error in a change of 2.7% among films, against a bar of 2% and 22% for predicting no change", "least_change_taken_as_resolved": "4%"}, "mean coordination number": {"bar": "missed, with an error in a change of 13% (15% among films), against a bar of 10% and 69% for predicting no change", "least_change_taken_as_resolved": "17%"}}}, "atoms_in_the_cell": {"Ga": 8, "In": 2, "O": 57, "Sn": 12, "Zn": 18}, "density_g_per_cm3": 6.019, "youngs_modulus_gpa": 108.131, "mean_coordination": 4.9, "mean_bond_length_angstrom": 2.007, "formation_energy_ev_per_atom": -1.744, "bulk_modulus_gpa": 115.229, "shear_modulus_gpa": 40.239, "failures": [], "structure_from_the_learned_potential": {"cubic_cell_side_angstrom": 10.637, "positions_angstrom": {"Ga": [[6.907, 8.497, 0.744], [0.807, 9.442, 1.645], [1.571, 3.697, 4.186], [5.533, 0.478, 0.062], [4.152, 3.1, 5.514], [0.389, 7.228, 6.702], [7.762, 2.848, 0.555], [10.175, 8.99, 9.198]], "In": [[9.494, 7.038, 1.274], [2.691, 1.517, 1.526]], "O": [[9.459, 1.925, 1.254], [6.36, 3.872, 10.321], [7.771, 4.217, 5.472], [1.267, 1.628, 8.633], [0.505, 7.703, 2.642], [4.862, 10.438, 4.496], [8.362, 9.392, 5.022], [3.712, 4.04, 8.83], [8.501, 5.347, 8.413], [1.321, 0.263, 0.365], [6.36, 1.216, 9.12], [2.012, 2.062, 3.443], [2.241, 10.093, 2.704], [10.414, 5.328, 0.598], [10.53, 4.211, 3.749], [5.631, 8.234, 2.123], [9.33, 6.883, 5.864], [6.367, 7.174, 7.983], [10.181, 3.837, 6.805], [8.376, 9.175, 1.502], [3.882, 9.775, 7.757], [7.75, 6.953, 0.094], [0.617, 8.658, 5.493], [1.357, 4.762, 8.873], [1.064, 9.59, 8.247], [3.169, 8.883, 10.125], [5.349, 5.666, 2.912], [0.039, 0.99, 5.636], [5.156, 6.585, 10.209], [6.377, 7.097, 5.302], [7.755, 1.375, 3.718], [1.492, 5.952, 6.007], [4.559, 0.325, 1.813], [2.316, 3.301, 5.942], [10.276, 10.15, 3.0], [2.751, 4.882, 3.429], [5.09, 2.8, 3.996], [0.25, 8.372, 0.193], [1.162, 2.93, 0.59], [3.903, 1.231, 9.929], [3.779, 3.303, 1.013], [8.106, 1.564, 6.946], [6.604, 9.763, 7.121], [3.197, 6.914, 8.199], [4.339, 4.951, 5.988], [8.656, 6.93, 3.201], [6.363, 4.115, 7.766], [0.195, 7.192, 8.55], [8.939, 2.877, 9.506], [4.678, 1.933, 6.87], [9.385, 0.022, 9.665], [3.323, 7.601, 3.487], [2.625, 6.147, 0.704], [8.0, 4.017, 2.003], [9.034, 9.08, 7.684], [5.936, 9.375, 10.088], [6.772, 1.353, 1.16]], "Sn": [[9.803, 8.359, 4.09], [10.491, 1.649, 10.168], [4.085, 9.332, 2.966], [5.058, 0.028, 6.445], [4.686, 8.12, 8.911], [2.427, 4.297, 10.511], [2.688, 5.15, 7.353], [8.367, 3.452, 7.518], [2.478, 10.597, 9.189], [5.233, 2.791, 8.866], [7.662, 8.117, 6.513], [6.81, 5.691, 9.441]], "Zn": [[8.64, 0.75, 5.29], [7.91, 0.223, 8.365], [4.05, 6.136, 4.441], [1.871, 7.37, 9.765], [0.751, 2.363, 6.901], [6.307, 5.352, 6.168], [7.691, 3.354, 3.745], [5.905, 1.213, 3.097], [10.198, 5.388, 9.286], [1.891, 6.418, 2.602], [9.616, 5.011, 5.254], [8.576, 0.368, 2.114], [10.026, 3.868, 1.866], [4.492, 4.0, 2.595], [0.036, 10.072, 6.712], [6.782, 6.872, 3.393], [0.986, 0.549, 4.008], [4.536, 6.574, 1.382]]}}, "structure_relaxed_by_dft": {"cubic_cell_side_angstrom": 10.587, "positions_angstrom": {"Ga": [[6.886, 8.446, 0.735], [0.796, 9.396, 1.642], [1.573, 3.683, 4.18], [5.513, 0.458, 0.056], [4.15, 3.094, 5.482], [0.392, 7.21, 6.673], [7.731, 2.844, 0.556], [10.115, 8.932, 9.164]], "In": [[9.464, 6.964, 1.27], [2.684, 1.506, 1.521]], "O": [[9.422, 1.923, 1.257], [6.317, 3.85, 10.287], [7.723, 4.219, 5.453], [1.267, 1.613, 8.594], [0.506, 7.657, 2.641], [4.84, 10.399, 4.479], [8.292, 9.353, 4.983], [3.688, 4.035, 8.793], [8.447, 5.33, 8.344], [1.311, 0.251, 0.361], [6.333, 1.211, 9.072], [2.046, 2.045, 3.449], [2.235, 10.042, 2.699], [10.392, 5.273, 0.583], [10.489, 4.204, 3.727], [5.601, 8.196, 2.109], [9.271, 6.872, 5.838], [6.326, 7.129, 7.927], [10.133, 3.826, 6.758], [8.357, 9.116, 1.507], [3.845, 9.736, 7.706], [7.725, 6.903, 0.081], [0.613, 8.646, 5.464], [1.337, 4.725, 8.818], [1.06, 9.522, 8.202], [3.157, 8.836, 10.092], [5.35, 5.637, 2.881], [0.037, 1.003, 5.609], [5.116, 6.542, 10.142], [6.303, 7.089, 5.258], [7.72, 1.388, 3.694], [1.465, 5.915, 5.951], [4.54, 0.308, 1.796], [2.311, 3.286, 5.937], [10.222, 10.113, 2.997], [2.769, 4.85, 3.414], [5.123, 2.802, 3.979], [0.252, 8.311, 0.198], [1.17, 2.906, 0.599], [3.88, 1.224, 9.881], [3.78, 3.277, 0.985], [8.039, 1.548, 6.904], [6.561, 9.708, 7.107], [3.159, 6.893, 8.13], [4.319, 4.938, 5.97], [8.632, 6.866, 3.194], [6.314, 4.088, 7.739], [0.174, 7.143, 8.516], [8.903, 2.876, 9.449], [4.652, 1.937, 6.854], [9.341, 0.023, 9.635], [3.304, 7.576, 3.505], [2.61, 6.128, 0.71], [7.958, 4.038, 1.991], [8.983, 9.042, 7.645], [5.918, 9.314, 10.015], [6.758, 1.332, 1.155]], "Sn": [[9.749, 8.325, 4.067], [10.444, 1.649, 10.122], [4.074, 9.286, 2.962], [5.041, 0.047, 6.422], [4.651, 8.074, 8.851], [2.411, 4.289, 10.464], [2.664, 5.117, 7.303], [8.314, 3.438, 7.45], [2.462, 10.538, 9.146], [5.19, 2.775, 8.847], [7.612, 8.077, 6.477], [6.768, 5.649, 9.386]], "Zn": [[8.591, 0.748, 5.253], [7.876, 0.215, 8.334], [4.09, 6.123, 4.424], [1.844, 7.322, 9.732], [0.753, 2.361, 6.884], [6.27, 5.353, 6.161], [7.59, 3.366, 3.727], [5.88, 1.194, 3.075], [10.131, 5.327, 9.226], [1.89, 6.382, 2.625], [9.573, 5.015, 5.215], [8.529, 0.371, 2.107], [9.985, 3.833, 1.87], [4.489, 3.976, 2.563], [0.018, 10.047, 6.691], [6.764, 6.845, 3.366], [1.001, 0.536, 4.008], [4.513, 6.537, 1.367]]}}, "run_times": ["melt and quench on the learned potential PET-MAD-S 1.6 (with VASP's single points, to correct its pressure), 6 runs (97 to 101 atoms): 2,875 to 7,588 s each on 16 vCPUs (AMD EPYC).", "r²SCAN+rVV10 relaxation in VASP, 6 runs (97 to 101 atoms): 1,013 to 2,106 s each on 16 vCPUs (AMD EPYC).", "r²SCAN response to a field in VASP, 4 runs (99 atoms): 2,807 to 5,018 s each on 16 vCPUs (AMD EPYC).", "r²SCAN+rVV10 force constants in VASP, 4 runs (99 atoms): 1,697 to 3,184 s each on 16 vCPUs (AMD EPYC).", "r²SCAN+rVV10 elastic constants in VASP, 6 runs (97 to 101 atoms): 3,326 to 4,621 s each on 16 vCPUs (AMD EPYC).", "HSE06 levels in VASP, 4 runs (99 atoms): 232 to 407 s each on 16 vCPUs (AMD EPYC, Intel Xeon).", "r²SCAN optical spectrum in VASP, 4 runs (99 atoms): 1,848 to 2,206 s each on 16 vCPUs (AMD EPYC)."]}